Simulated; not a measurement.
{"formula": "Li4Cr3Sn5O16", "space_group": "Cm", "property": "magnetic ground state among collinear orders", "method": {"name": "r²SCAN+U (U = 1 eV on Cr)", "program": "dft", "known_error": "On oxides and halides with a U in our tests, it told rightly whether a magnet has a net moment or is an antiferromagnet in 158 of 184, missed measured ordered moments by 0.3 μB on average, and gave an order to 10 of 11 that really have none. Its competing phases and elements may have used any of our builds. Put on one zero, their energies agreed within 0.13 meV per atom in nine of ten, but about one magnetic run in fifty ended in another state."}, "notes": ["The moments are spins alone, and a site's is that within a sphere whose radius is about 0.4 of its atom's shortest bond.", "A label such as Cr1 counts that element's sites, in the structure's order.", "The values with spin–orbit coupling rest on a further run, with no atom moved and the spins started along c. All the others leave it out."], "caution": "Some of these results are doubtful; see the notes after them.", "values": {"magnetic_order": "antiferromagnetic", "kind_of_order_is_decided_in_this_method": true, "net_moment_μB_per_formula_unit": 0.0, "site_moments_μB": {"Cr1": [2.68, -2.68], "Cr2": [2.46, -2.46], "Sn2": [0.03, -0.03], "O4": [0.04, -0.04]}, "with_spin_orbit": {"sizes_of_spin_moments_μB": {"Cr": {"from": 2.46, "to": 2.68}}}, "without_it_on_the_same_k_points": {"sizes_of_spin_moments_μB": {"Cr": {"from": 2.46, "to": 2.68}}}, "list_of_orders": [{"order": "the ground state's order (spins opposed in none of the Cr2–Cr2 pairs at 2.99 Å, half of the Cr1–Cr2 pairs at 5.20 Å and all of the Cr2–Cr2 pairs at 5.26 Å)", "energy_meV_per_magnetic_atom": -4.7}, {"order": "spins opposed in none of the Cr2–Cr2 pairs at 2.99 Å, all of the Cr1–Cr2 pairs at 5.20 Å and all of the Cr2–Cr2 pairs at 5.26 Å", "energy_meV_per_magnetic_atom": -4.5}, {"order": "spins opposed in none of the Cr2–Cr2 pairs at 2.99 Å, half of the Cr1–Cr2 pairs at 5.20 Å and none of the Cr2–Cr2 pairs at 5.26 Å", "energy_meV_per_magnetic_atom": -3.1}, {"order": "parallel spins", "energy_meV_per_magnetic_atom": 0}, {"order": "spins opposed in all of the Cr2–Cr2 pairs at 2.99 Å, half of the Cr1–Cr2 pairs at 5.20 Å and none of the Cr2–Cr2 pairs at 5.26 Å", "energy_meV_per_magnetic_atom": 4.0}]}, "structure": {"cell": {"a": 10.51, "b": 6.111, "c": 9.788, "beta": 90.27}, "sites": [["Li", "2a", 0, 0, 0], ["Li", "2a", 0.0025, 0, 0.4905], ["Li", "2a", 0.3202, 0, 0.3923], ["Li", "2a", 0.657, 0, 0.9074], ["Cr", "2a", 0.1576, 0, 0.718], ["Cr", "4b", 0.0749, 0.2555, 0.2153], ["Sn", "2a", 0.32, 0, 0.9989], ["Sn", "2a", 0.6488, 0, 0.4879], ["Sn", "2a", 0.8214, 0, 0.2154], ["Sn", "4b", 0.4041, 0.2474, 0.7178], ["O", "2a", 0.1524, 0, 0.1049], ["O", "2a", 0.3179, 0, 0.6067], ["O", "2a", 0.4735, 0, 0.8471], ["O", "2a", 0.5062, 0, 0.3306], ["O", "2a", 0.6528, 0, 0.1095], ["O", "2a", 0.8285, 0, 0.5968], ["O", "2a", 0.9947, 0, 0.3086], ["O", "2a", 0.9939, 0, 0.8176], ["O", "4b", 0.0699, 0.2399, 0.6017], ["O", "4b", 0.2273, 0.2739, 0.3393], ["O", "4b", 0.2491, 0.2235, 0.8475], ["O", "4b", 0.4123, 0.258, 0.0981]], "relaxed_in": "r²SCAN+U (U = 1 eV on Cr)", "starting_structure": "a calculated one from the Materials Project"}, "ground_state": {"method": "r²SCAN+U", "program": "dft", "energy_above_hull_meV_per_atom": 63}, "notes_on_the_results": {"notes": ["By their coarse meshes of k-points, the list's energies can be several meV off.", "Spins are parallel out to 5.19 Å, and opposed in all of the Cr1–Cr2 pairs at 5.23 Å and in all of the Cr2–Cr2 pairs at 5.26 Å.", "This is the lowest state found from 15 collinear starts. The list's distances and energies, per Cr, are from rougher runs with fewer k-points, on the structure relaxed from parallel spins. With the two compared states relaxed and with the full k-points, this state lies 8.2 meV per Cr below parallel spins. The list leaves out further states, from −2.2 up.", "The electrons with a U may settle in several states, and this is the lowest that a search found in this cell.", "The crystal comes out as a metal with its U, which suits insulators: a U favours moments, and an order of charges or orbitals that would open a gap can be missed."]}}